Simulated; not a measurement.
{"formula": "Sc5TiZn4", "space_group": "P4/mmm", "property": "electric field gradients and quadrupole couplings", "method": {"name": "r²SCAN", "program": "dft", "known_error": "In our tests on 74 crystals, none a known magnet or with a U, 83 quadrupole couplings lay typically 10% from the measured ones, but small ones can be far off, and in four salts with nearly degenerate d orbitals Fe's Mössbauer splittings were mostly 1.6 to 3 times too large."}, "notes": ["The gradients are for atoms at rest. Vzz is the tensor's principal value of largest size. A coupling is the size of eQVzz/h, for the isotope's tabulated quadrupole moment Q (Stone, IAEA, INDC(NDS)-0833, 2021). A site's number counts its element's sites in the structure's order.", "The gradients are those of the magnetic state, whose order, uneven filling of the orbitals or slight distortion can give a site a gradient or an asymmetry that the structure's symmetry forbids. Where it makes a site's atoms differ, the largest is given. An NQR line leaves out the hyperfine field of that order, which would split it.", "The remaining notes are on the crystal's structure and ground state.", "r²SCAN can give a metal moments that are too large, or that the real one lacks, and can choose the wrong order."], "caution": "Some of these results are doubtful; see the notes after them.", "values": {"sites": {"Sc1": {"Vzz_1e21_V_per_m2": 0.06, "asymmetry": 0.0, "Vzz_axis": "along c", "isotope": "45Sc", "quadrupole_coupling_size_MHz": 0.323, "highest_NQR_line_MHz": 0.069}, "Sc2": {"Vzz_1e21_V_per_m2": -0.35, "asymmetry": 0.0, "Vzz_axis": "along c", "isotope": "45Sc", "quadrupole_coupling_size_MHz": 1.84, "highest_NQR_line_MHz": 0.394}, "Sc3": {"Vzz_1e21_V_per_m2": -0.97, "asymmetry": 0.0, "Vzz_axis": "along c", "isotope": "45Sc", "quadrupole_coupling_size_MHz": 5.17, "highest_NQR_line_MHz": 1.11}, "Ti": {"Vzz_1e21_V_per_m2": -0.27, "asymmetry": 0.0, "isotope": "49Ti", "quadrupole_coupling_size_MHz": 1.62, "highest_NQR_line_MHz": 0.347}, "Zn1": {"Vzz_1e21_V_per_m2": -0.01}, "Zn2": {"Vzz_1e21_V_per_m2": -1.34, "asymmetry": 0.0, "isotope": "67Zn", "quadrupole_coupling_size_MHz": 3.97, "highest_NQR_line_MHz": 1.19}}}, "structure": {"cell": {"a": 3.293, "c": 17.582}, "sites": [["Sc", "1a", 0, 0, 0], ["Sc", "2g", 0, 0, 0.1918], ["Sc", "2g", 0, 0, 0.3869], ["Ti", "1d", 0.5, 0.5, 0.5], ["Zn", "2h", 0.5, 0.5, 0.0956], ["Zn", "2h", 0.5, 0.5, 0.29]], "relaxed_in": "r²SCAN", "starting_structure": "a calculated one from the Alexandria database"}, "ground_state": {"method": "r²SCAN", "program": "dft", "energy_above_hull_meV_per_atom": 32, "magnetic_order": "antiferromagnetic"}, "notes_on_the_results": {"notes": ["At Sc1, a coarser mesh of k-points changes the gradient by 25%.", "At Ti, Zn1 and Zn2, a coarser mesh of k-points may change the gradient by up to a quarter, or by 0.04 × 10²¹ V/m² where it is small.", "At Zn1 the asymmetry comes out as 0.00, and 67Zn's coupling and highest NQR line as 0.029 and 0.009 MHz. Only Vzz is given as a value, and it shows only that the gradient is near zero, since in a metal so small a one may be mostly the k-mesh's noise."]}, "run_times": {"this_property": ["r²SCAN single point with electric field gradients, 2 runs (20 atoms, spin-polarised): 38 s (256 k-points) and 63 s (484 k-points) on 16 vCPUs (AMD EPYC)."]}}